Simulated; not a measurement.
{"formula": "Mg6Se5S", "space_group": "C2/m", "property": "point defect", "of": {"defect": "Se on S's site"}, "method": {"name": "r²SCAN supercell at one k-point, searched from several starting structures in PBEsol, corrected for its size, and set against HSE06's band edges", "program": "VASP 6.6.1, with our DFT code for the band edges and the permittivity, and pydefect 0.10.1 for the correction", "known_error": "This sort of defect wasn't checked systematically, but donors' levels deeper than 0.1 eV were 0.4 eV from measured ones on average, and anion vacancies' 0.6 eV; formation energies were 0.5 eV off for Schottky and Frenkel pairs, nearly all in halides, and a like calculation of neutral oxygen vacancies was 0.8 eV off."}, "notes": ["Charges from +2 to −2 were calculated, in a supercell of 48 atoms whose images lie 10.2 Å apart. There, at one mean-value k-point, away from Γ, VASP relaxed 15 defect structures with PBEsol, and then, with r²SCAN, the best at each charge that the defect held. A relaxation stops, often at its first step in the second functional, once it is predicted to gain under 4 meV more in the first or 8 meV in the second, and that gain is counted. One that runs out of steps may have up to 50 meV left. The size correction (after Kumagai and Oba) uses a static permittivity of 17.1 to 17.2 by axis.", "Aligned by the mean electrostatic potential, HSE06's valence-band top lies 0.34 eV below r²SCAN's, and its conduction-band bottom 0.10 eV below r²SCAN's, whose gap is 2.54 eV with the supercell's settings. Unless it is said below, a deep level stays put while those edges move, so its depth changes by that edge's shift.", "An electron that might trap itself beside it wasn't sought. Only the nearest neighbours are listed, so longer bonds may be left out. HSE06 often makes so wide a gap too narrow, by a few tenths of an eV or, in the widest, by over 2 eV, so levels may lie further from one edge or both than is given, and one just inside the true gap may be missed. The edges' error also passes into the formation energies of charged states, and of those with a shallow or localised carrier.", "The remaining notes are on the crystal's structure and ground state.", "The gap in r²SCAN is typically 20 to 30% too narrow, by our tests."], "structure": {"cell": {"a": 6.65, "b": 11.519, "c": 6.648, "beta": 109.47}, "sites": [["Mg", "4i", 0.2573, 0, 0.7463], ["Mg", "8j", 0.2447, 0.3375, 0.7469], ["Se", "2a", 0, 0, 0], ["Se", "4g", 0, 0.3331, 0], ["Se", "4h", 0, 0.1669, 0.5], ["S", "2d", 0, 0.5, 0.5]], "relaxed_in": "r²SCAN", "starting_structure": "a calculated one from the Alexandria database"}, "values": {"host_band_gap_eV": 2.78, "stable_charges": [0], "transition_levels": [], "formation_energy_with_fermi_level_at_valence_band_top_eV": {"+2": 0.56, "0": -0.05}, "formation_energy_with_fermi_level_in_mid_gap_eV": -0.05, "growth_for_these_energies": {"favours_the_defect": "most", "chemical_potentials_from_elements_at_0_K_eV": {"Se": 0.0, "S": -0.41}, "in_equilibrium_with": ["the phases into which the crystal would decompose, in its place", "solid MgS from the Materials Project", "solid MgSe from the Materials Project"]}}, "ground_state": {"method": "r²SCAN", "program": "our DFT code", "energy_above_hull_meV_per_atom": 16, "magnetic_order": "none"}, "notes_on_the_results": {"notes": ["The defect is neutral at every Fermi level, with no level in the gap. No positive state was found to be stable in the gap (though the crossing (+2/0) lies only 0.30 eV inside the valence band).", "At a charge of 0, it has 6 Mg at 2.73 Å, where S had 6 Mg at 2.66 Å.", "At a charge of +2 it or the atoms near it can rearrange, but the best such structure that was found misses being stable by 0.61 eV where it comes nearest: it has 6 Mg at 2.64 to 2.80 Å, where S had 6 Mg at 2.66 Å, and 2 Se atoms have moved 0.6 to 0.7 Å off their sites, and two Se have formed a bond of 2.48 Å.", "These energies put the crystal 16 meV per atom above its competing phases of other formulas, which is within the functional's error, so it is taken as level with them, which narrows the chemical potentials' range or fixes them.", "When neutral it costs about nothing, so it mixes freely with the host."]}, "run_times": {"this_property": ["Our DFT code, r²SCAN single point (12 atoms, 36 k-points): 6 s on 4 vCPUs (AMD EPYC).", "Our DFT code, HSE06 single point with band energies (12 atoms, 36 k-points, bands at 2 k-points): 66 s on 16 vCPUs (AMD EPYC).", "Our DFT code, r²SCAN single point with band energies (12 atoms, 100 k-points, bands at 4 k-points): 13 s on 4 vCPUs (AMD EPYC).", "Our DFT code, r²SCAN DFPT Γ-point phonons, permittivity and Born charges with their ground state (12 atoms, 4×4×4 k-mesh, further k-points of its own for the field's response): 51 s on 16 vCPUs (AMD EPYC).", "pydefect, finite-size charge corrections, 13 runs: 2 s each on 4 vCPUs (AMD EPYC), summing to 26 s.", "Its runs, timed or not, include those on the perfect crystal, and any on an element, but not those behind its hull of competing phases."]}}